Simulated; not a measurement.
{"formula": "Na2Co(H2P2O7)2·4H2O", "space_group": "P2_1/m", "property": "band gap and magnetic moments under pressure", "method": {"name": "r²SCAN+U+rVV10 (U = 2.3 eV on Co), from cells of slightly less and more volume with the shape and atoms relaxed, at 0 K", "program": "dft", "known_error": "In our tests of r²SCAN on nine mostly stiff crystals without moments, the gap's dE/d ln V was on average 1.0 eV from the measured one and its dE/dP 7 meV per GPa, though a soft crystal's error per GPa can be many times that, and those tests say nothing of a magnet's slopes."}, "notes": ["Its molecules, chains or layers are only weakly bound to one another, so the modulus, and any slope per GPa, is rough.", "The remaining notes are on the crystal's structure and ground state.", "In our tests on oxides, the gap in r²SCAN with a U missed measured ones by 0.5 eV on average, and was about as often too wide as too narrow.", "r²SCAN+U+rVV10 can choose the wrong magnetic order, or give one to a crystal that really has none."], "caution": "Some of these results are doubtful; see the notes after them.", "values": {"gap_slope_with_pressure_meV_per_GPa": -9.9, "gap_slope_with_log_volume_eV": 0.3, "least_direct_gap_slope_with_log_volume_eV": 0.31, "log_moment_slope_with_log_volume": 0.0, "hydrostatic_bulk_modulus_GPa": 30.2}, "structure": {"cell": {"a": 7.82, "b": 11.445, "c": 8.977, "beta": 112}, "sites": [["Na", "2e", 0.0172, 0.25, 0.0466], ["Na", "2e", 0.7553, 0.25, 0.5901], ["Co", "2e", 0.473, 0.25, 0.2372], ["H", "2e", 0.0821, 0.25, 0.391], ["H", "2e", 0.8725, 0.25, 0.3073], ["H", "4f", 0.1092, 0.1813, 0.785], ["H", "4f", 0.1591, 0.5194, 0.8368], ["H", "4f", 0.2532, 0.5024, 0.3769], ["H", "4f", 0.3777, 0.181, 0.4853], ["H", "4f", 0.3753, 0.6828, 0.9731], ["P", "4f", 0.3017, 0.5107, 0.1489], ["P", "4f", 0.2991, 0.501, 0.6682], ["O", "2e", 0.0393, 0.25, 0.7913], ["O", "2e", 0.4362, 0.25, 0.4579], ["O", "2e", 0.5557, 0.25, 0.0418], ["O", "2e", 0.985, 0.25, 0.2863], ["O", "4f", 0.1486, 0.0279, 0.7381], ["O", "4f", 0.201, 0.583, 1.002], ["O", "4f", 0.2587, 0.561, 0.2932], ["O", "4f", 0.2634, 0.0729, 0.5213], ["O", "4f", 0.2785, 0.1196, 0.1359], ["O", "4f", 0.3164, 0.6297, 0.6441], ["O", "4f", 0.4842, 0.0424, 0.8104]], "relaxed_in": "r²SCAN+U+rVV10 (U = 2.3 eV on Co)", "starting_structure": "a calculated one from the Materials Project"}, "ground_state": {"method": "r²SCAN+U+rVV10", "program": "dft", "energy_above_hull_meV_per_atom": 16, "band_gap_eV": 4.03, "magnetic_order": "antiferromagnetic", "kind_of_order_is_decided_in_this_method": false}, "notes_on_the_results": {"notes": ["Those differ slightly, which adds to the error of any difference between the runs, and can by itself fail a check.", "With 2% less and more volume (steps of 0.02 in ln V), and the shape and atoms relaxed, in the same magnetic order, the pressure changes by +0.65 and −0.56 GPa, which is a bulk modulus of 30.2 GPa. Each 1% of volume changes a by 0.51%, b by 0.15% and c by 0.24%, and the angles too.", "The r²SCAN+U+rVV10 gap changes by −6 meV when squeezed and by +6 meV when stretched, so dE/d ln V is 0.30 eV and dE/dP is −9.9 meV per GPa.", "The gap stays direct, so the least direct gap has nearly the same slope.", "The integral of the spin density's size, which is 0.08 μB per atom, changes by 0.00% when squeezed and by 0.00% when stretched, so d ln m/d ln V is 0.00.", "A small strain leads to a lower energy, so the structure may be unstable, and these results are for it with its symmetry kept.", "A slope of under 1 eV in the volume is within the method's error, so even its sign is unsure.", "The remaining notes are on the crystal's structure and ground state.", "The magnetic order is undecided, since the lowest states are too close to rank with confidence. The spins lie 7.2 Å or more apart and hardly couple, so they would be paramagnetic at all but the lowest temperatures."]}, "run_times": {"this_property": ["r²SCAN+U+rVV10 relaxation in a fixed cell, 8 runs (74 atoms, 48 k-points, spin-polarised): from 2.6 min (2 steps) to 42 min (18 steps) on 16 vCPUs (Intel Xeon), summing to 2.4 h.", "r²SCAN+U+rVV10 relaxation in a fixed cell (74 atoms, 48 k-points, spin-polarised, 3 steps): 31 min on 16 vCPUs (Intel Xeon).", "r²SCAN+U+rVV10 single point with band energies, 3 runs (74 atoms, 48 k-points, spin-polarised): from 3.1 min (bands at 23 k-points) to 11 min (bands at 57 k-points) on 16 vCPUs (Intel Xeon), summing to 20 min.", "Together these used 53 vCPU-hours."]}}